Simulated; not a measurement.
{"formula": "SrMnO2Cl", "space_group": "Cmcm", "property": "magnetic ordering temperature, exchange couplings and magnons", "method": {"name": "r²SCAN linear response, with a classical Monte Carlo", "program": "The DFT code and UppASD 6.0.2"}, "notes": ["The spins are turned slightly, with all the electrons free to relax, and the energy is mapped on E = −Σ J e·e over pairs of unit vectors, so a positive J favours parallel spins.", "The response leaves out the U with which the crystal was relaxed.", "The Curie–Weiss temperature is much rougher than an ordering temperature, and can have the wrong sign where couplings compete.", "A coupling's neighbours are the number of such pairs that an atom of its first site has, on average.", "With the same couplings, quantum spins S would have mean-field and Curie–Weiss temperatures (S + 1)/S times as large as these classical ones.", "The remaining notes are on the crystal's structure and ground state.", "In our tests on oxides, the gap in r²SCAN with a U missed measured ones by 0.5 eV on average, and was about as often too wide as too narrow.", "r²SCAN+U can choose the wrong magnetic order, or give one to a crystal that really has none."], "caution": "Some of these results are doubtful; see the notes after them.", "values": {"neel_temperature_K": null, "mean_field_temperature_K": 244, "curie_weiss_temperature_K": -257, "model_keeps_the_order": true, "magnon_bandwidth_meV": 31, "fastest_magnon_speed_km_per_s": 13, "mean_spins_with_what_they_induce_μB": {"Mn": 3.96}, "chief_couplings": [{"pair": "Mn–Mn", "distance_Å": 2.73, "neighbours": 2, "spins": "opposed", "J_meV": -31.9}, {"pair": "Mn–Mn", "distance_Å": 5.45, "neighbours": 2, "spins": "parallel", "J_meV": -0.8}, {"pair": "Mn–Mn", "distance_Å": 5.71, "neighbours": 2, "spins": "opposed", "J_meV": -0.36}, {"pair": "Mn–Mn", "distance_Å": 6.58, "neighbours": 4, "spins": "half opposed", "J_meV": -0.07}]}, "structure": {"cell": {"a": 5.709, "b": 11.847, "c": 5.445}, "sites": [["Sr", "4c", 0, 0.1216, 0.25], ["Mn", "4c", 0, 0.4936, 0.25], ["O", "8e", 0.273, 0, 0], ["Cl", "4c", 0, 0.7414, 0.25]], "relaxed_in": "r²SCAN+U (U = 1.7 eV on Mn)", "starting_structure": "a calculated one from the Alexandria database"}, "ground_state": {"method": "r²SCAN+U", "program": "dft", "energy_above_hull_meV_per_atom": 0, "magnetic_order": "antiferromagnetic"}, "notes_on_the_results": {"notes": ["In this calculation it is an insulator.", "All of one atom's couplings add up to: Mn +63.2 meV. In such a sum each counts as positive where it favours this order. The model fades them out between 7 and 14 Å, and each sum is of the faded ones, though the chief couplings are given whole. In the model, parallel spins lie 65 meV per spin above this order, with the structure held.", "This order isn't quite stable in the model, but cooling it in UppASD finds nothing that is lower by a thousandth of its energy.", "In a classical Monte Carlo (UppASD) it orders at 26 K, against 244 K in mean field. Its couplings of over a twentieth of the strongest join the spins only into chains. The Monte Carlo's figure then rests on what little holds the order together, and on the shape of the sample that was simulated, so it isn't given as a value. Whether and where the real crystal orders would also depend on quantum fluctuations and on the anisotropy, which is left out.", "The magnons are from linear spin-wave theory without anisotropy. The long waves' speed in the slowest direction couldn't be settled.", "The response is on a k-mesh of 64 points, with a smearing of 0.05 eV.", "For Cr, Mn, Fe and Ni, r²SCAN's couplings are usually too strong (judging by Alaei et al., arXiv:2504.15764). Classical spins order too low, which partly hides that in the temperature."]}, "run_times": {"this_property": ["r²SCAN single point (20 atoms, 50 k-points, spin-polarised, light settings): 17 s on 16 vCPUs (Intel Xeon).", "r²SCAN single point with exchange couplings (20 atoms, 64 k-points, spin-polarised): 5.5 min on 16 vCPUs (Intel Xeon).", "UppASD, classical Heisenberg Monte Carlo temperature scan with the model's ground state and spin waves (4 spins and 248 couplings per cell, supercells of some thousands of spins): 2.6 min on 2 vCPUs (AMD EPYC).", "Together these used 97 vCPU-minutes."]}}